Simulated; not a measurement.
{"formula": "HfSeS", "space_group": "C2/m", "property": "refractive index and optical absorption", "method": {"name": "r²SCAN+rVV10 by independent particles, moved to HSE06's gap, without excitons, local fields, phonons or spin–orbit coupling", "program": "dft", "known_error": "In our tests on 54 crystals with direct gaps over 1.2 eV, it missed the refractive index measured below the gap by 3% on average, while Abbe numbers were about a quarter too high, and absorption near the edge was often only half the measured."}, "notes": ["Local fields would lower the index and the absorption most for light polarised perpendicular to its layers. In our tests on four layered semiconductors, that index less the one within the layers was 0.2 to 0.6 too high, so a large birefringence may be half the real one, and a small one many times too small or of the wrong sign.", "The onsets share the error of HSE06's gap. In our tests on 150 semiconductors to which it gave 1 to 4 eV, HSE06 missed the measured gap by 0.3 eV on average, and was up to about 1 eV too narrow in ionic ones.", "Coordinates of k are in the reciprocal axes of the conventional cell."], "caution": "Some of these results are doubtful; see the notes after them.", "values": {"refractive_index_at_long_wavelengths": 2.9, "electronic_permittivity": 8.39, "refractive_index_at_589_nm": 3.44, "refractive_index_at_589_nm_by_polarisation": {"perpendicular to the bc plane": 2.87, "along b": 3.68, "along c": 3.71}, "birefringence_at_long_wavelengths": 0.497, "birefringence_at_589_nm": 0.84, "abbe_number": null, "onset_of_direct_absorption_at_1_per_μm_eV": 1.58, "onset_above_band_gap_eV": 0.38, "onset_of_direct_absorption_at_10_per_μm_eV": 2.46, "direct_absorption_at_589_nm_per_μm": 1.5, "efficiency_of_an_ideal_solar_cell_0.5_μm_thick_by_direct_absorption_percent": 20.8}, "measured": ["Measured on HfSSe (CdI2 type, P-3m1): electronic permittivity 9.8 (in the basal plane, 298 K, infrared reflectance)."], "structure": {"cell": {"a": 12.631, "b": 3.69, "c": 6.39, "beta": 98.25}, "sites": [["Hf", "2a", 0, 0, 0], ["Hf", "2d", 0, 0.5, 0.5], ["Se", "4i", 0.1277, 0, 0.3701], ["S", "4i", 0.388, 0, 0.1356]], "relaxed_in": "r²SCAN+rVV10", "starting_structure": "a calculated one from the Alexandria database"}, "ground_state": {"method": "r²SCAN+rVV10", "program": "dft", "energy_above_hull_meV_per_atom": 12, "magnetic_order": "none"}, "notes_on_the_results": {"notes": ["Every transition is moved up by 0.41 eV, which makes the least direct gap 1.38 eV, as in HSE06. The band gap in HSE06 is 1.21 eV, and without phonons nothing is absorbed between the two.", "The transition across r²SCAN+rVV10's least direct gap, at the zone-boundary point k = (1, 0, 0), is weak: its Kane energy 2|p|²/m is 0.34 eV, as a mean over polarisations. The first transition at that point whose mean Kane energy is 1 eV or more lies 1.08 eV higher.", "Some polarisation reaches 1 per μm at 1.42 eV, and at 2.34 eV all of them do, a spread of 0.92 eV. The first polarisation lies along b and the last along a, 90° apart.", "Up to 8 eV, the mean ε₂, smoothed by 0.1 eV, has peaks of 15 at 3.0 eV and 10 at 6.1 eV.", "Light of 589 nm lies above the direct gap, so the index there is the real part of a complex one, which we haven't tested and which can change fast with the wavelength. The mean index rises by 0.9446 from 656 to 486 nm, for an Abbe number of 2.6, which doesn't count, since the crystal absorbs at or near those wavelengths.", "Sunlight (AM1.5G) offers 39.7 mA/cm² above the band gap of 1.21 eV, of which a film 500 nm thick on a mirror, with no reflection at its front, absorbs 25.2 by direct transitions. With only the radiative loss of a perfect absorber with that gap, a film's efficiency would be 20.8%.", "Spin–orbit coupling, which is left out, narrows the least direct gap by 0.10 eV, and may move the onsets by as much.", "The remaining notes are on the crystal's structure and ground state.", "Another structure of this formula, one from the Materials Project in space group P3m1, lies 10 meV per atom below the crystal.", "At its size, the gap in r²SCAN+rVV10 is typically 20 to 40% too narrow, by our tests, and can be under half the real one."]}, "run_times": {"this_property": ["HSE06 single point with band energies (6 atoms, 120 k-points, bands at 1 k-point): 14 s on 16 vCPUs (AMD EPYC).", "r²SCAN+rVV10 single point with independent-particle optics (6 atoms, 240 k-points, 120-point k-mesh for the optics, 86 bands, k·p interpolation between the k-points): 45 s on 4 vCPUs (AMD EPYC).", "r²SCAN+rVV10 single point with independent-particle optics (6 atoms, 240 k-points, 1 k-point for the optics, 20 empty bands): 27 s on 4 vCPUs (AMD EPYC).", "Together these used 8.5 vCPU-minutes."]}}